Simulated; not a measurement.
{"formula": "Ba2HgS5", "space_group": "Pnma", "property": "band gap", "method": {"name": "HSE06, without phonons or spin–orbit coupling, but for the values that name the coupling", "program": "dft", "known_error": "In our tests on 150 semiconductors to which it gave 1 to 4 eV, HSE06 missed the measured gap by 0.3 eV on average, and was up to about 1 eV too narrow in ionic ones."}, "notes": ["HSE06's band edges were sought on its k-mesh, at points where the ground state's bands lie at or near their edges, and where its own levels pointed to a narrower gap. So a place that symmetry doesn't fix is usually taken from those bands, and is only rough.", "The change that spin–orbit coupling makes to the gap is from HSE06 made self-consistent with it.", "Coordinates of k are in the reciprocal axes of the conventional cell."], "structure": {"cell": {"a": 12.203, "b": 8.611, "c": 8.334}, "sites": [["Ba", "8d", 0.1878, 0.0067, 0.1431], ["Hg", "4c", 0.4915, 0.25, 0.9845], ["S", "4c", 0.1771, 0.25, 0.4448], ["S", "4c", 0.3056, 0.25, 0.9097], ["S", "4c", 0.4725, 0.25, 0.4296], ["S", "8d", 0.068, 0.5499, 0.8024]], "relaxed_in": "r²SCAN+rVV10", "starting_structure": "a measured one from the Crystallography Open Database"}, "values": {"band_gap_eV": 2.67, "gap_type": "direct", "valence_top_at": "near k = (0, 0, 0.4)", "conduction_bottom_at": "near k = (0, 0, 0.4)", "least_direct_gap_eV": 2.67, "band_gap_with_spin_orbit_eV": 2.66, "least_direct_gap_with_spin_orbit_eV": 2.66}, "ground_state": {"method": "r²SCAN+rVV10", "program": "dft", "energy_above_hull_meV_per_atom": 0, "band_gap_eV": 1.9, "band_gap_with_spin_orbit_eV": 1.89, "magnetic_order": "none"}, "run_times": {"this_property": ["HSE06 single point with band energies (32 atoms, 12 k-points, bands at 7 k-points): 34 s on 32 vCPUs (AMD EPYC).", "HSE06 single point with band energies (32 atoms, 4 k-points, bands at 3 k-points): 27 s on 32 vCPUs (AMD EPYC).", "HSE06+SOC single point with band energies (32 atoms, 4 k-points, bands at 3 k-points): 96 s on 32 vCPUs (AMD EPYC).", "Together these used 84 vCPU-minutes."]}}